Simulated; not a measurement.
{"formula": "Pd3AuGa4", "space_group": "R3", "property": "electric field gradients and quadrupole couplings", "method": {"name": "r²SCAN", "program": "our DFT code", "known_error": "These runs use's own PAW data, which differ from the ground state's."}, "notes": ["The gradients are for atoms at rest. Vzz is the tensor's principal value of largest size. A coupling is the size of eQVzz/h, for the isotope's tabulated quadrupole moment Q (Stone, IAEA, INDC(NDS)-0833, 2021). A site's number counts its element's sites in the structure's order.", "Spin–orbit coupling is left out, which can move the gradients at and beside Au. In our tests it moved some heavy elements' by next to nothing, and Bi's in Bi₂Se₃ by over half."], "caution": "Some of these results are doubtful; see the notes after them.", "structure": {"cell": {"a": 7.001, "c": 8.603}, "sites": [["Pd", "9b", 0.0242, 0.7581, 0], ["Au", "3a", 0, 0, 0.5231], ["Ga", "3a", 0, 0, 0.2167], ["Ga", "9b", 0.1017, 0.4009, 0.4412]], "relaxed_in": "r²SCAN", "starting_structure": "a calculated one, made by putting other elements into a structure from the Materials Project or the Crystallography Open Database and relaxing it with the learned potential PET-OMat"}, "values": {"sites": {"Pd": {"Vzz_1e21_V_per_m2": 0.84, "asymmetry": 0.76, "isotope": "105Pd", "quadrupole_coupling_size_MHz": 13.4, "highest_NQR_line_MHz": 3.68}, "Au": {"Vzz_1e21_V_per_m2": 1.06, "asymmetry": 0.0, "Vzz_axis": "along c (towards a neighbouring Ga)", "isotope": "197Au", "quadrupole_coupling_size_MHz": 14.0, "highest_NQR_line_MHz": 6.98}, "Ga1": {"Vzz_1e21_V_per_m2": -4.04, "asymmetry": 0.0, "isotope": "69Ga", "quadrupole_coupling_size_MHz": 16.7, "highest_NQR_line_MHz": 8.34}, "Ga2": {"Vzz_1e21_V_per_m2": -5.94, "asymmetry": 0.65, "isotope": "69Ga", "quadrupole_coupling_size_MHz": 24.5, "highest_NQR_line_MHz": 13.1}}}, "ground_state": {"method": "r²SCAN", "program": "our DFT code", "energy_above_hull_meV_per_atom": 17, "magnetic_order": "none"}, "notes_on_the_results": {"notes": ["By Löwdin's projections in our DFT code, Au's d orbitals hold 9.56 electrons, and dxy + dx²−y² − (dxz + dyz)/2 − dz² is +0.02, with z along the axis of Vzz. These counts move charge from anions to cations, so they compare only between sites with like neighbours, and to about 0.03 electron. A positive imbalance makes Vzz more positive, but uneven p orbitals, which aren't counted, often outweigh it.", "The gradient at Pd is what is left of large parts that cancel. In our repeats of gradients over 0.3 × 10²¹ V/m² that passed our other checks, our DFT code's and VASP's sizes differed by over a quarter at 3 of 36 sites of Pd.", "The gradient at Au is less sure than the known error says. Those of linear gold(I) were 11 to 38% too small, and those of square-planar gold(III) up to 1.9 mm/s off, most of all where the measured one is near zero.", "At Pd, Ga1 and Ga2, a coarser mesh of k-points may change the gradient by up to a quarter, or by 0.04 × 10²¹ V/m² where it is small."]}, "run_times": {"this_property": ["Our DFT code, r²SCAN single point with electric field gradients (8 atoms, 3,456 k-points): 63 s on 16 vCPUs (Intel Xeon).", "Our DFT code, r²SCAN single point with electric field gradients on a coarser k-mesh as a check (8 atoms, 1,458 k-points): 33 s on 4 vCPUs (Intel Xeon).", "Our DFT code, r²SCAN single point (8 atoms, 686 k-points): 50 s on 4 vCPUs (AMD EPYC).", "Together these used 22 vCPU-minutes."]}}